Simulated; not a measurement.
{"formula": "Ni8AlP2", "space_group": "Immm", "property": "relaxed structure and formation energy", "method": {"name": "r²SCAN", "program": "dft", "known_error": "On alloys and other crystals with few anions or none in our tests, it missed measured formation enthalpies by 0.05 eV per atom and volumes by 1.5% on average. Its competing phases and elements may have used any of our builds. Put on one zero, their energies agreed within 0.13 meV per atom in nine of ten, but about one magnetic run in fifty ended in another state."}, "notes": ["A learned potential took the relaxation's first steps, and DFT finished it. No distortion of lower symmetry was looked for, except any that an order of spins or orbitals brings, so the crystal may be unstable against one.", "The hull is built from a list of measured and predicted phases of these elements, in the same method. Most of those were relaxed by a learned potential and then loosely by DFT, which in a few left the potential's cell as it was.", "In our tests the cohesive energies of 22 transition metals missed by 0.4 eV per atom on average, and a compound carries its elements' errors in proportion.", "The states at the Fermi level are averaged over about 0.1 eV.", "A label such as Ni1 counts that element's sites, in the structure's order.", "The formation energy is relative to ferromagnetic fcc Ni, fcc Al and black P (measured enthalpies usually start from red P or else from white P, which lies higher).", "Our list of phases has no other structure of this formula, so none was compared."], "values": {"formation_energy_eV_per_atom": -0.416, "energy_above_hull_meV_per_atom": 84, "cohesive_energy_eV_per_atom": 4.74, "band_gap_eV": 0.0, "states_at_fermi_level_per_eV_per_atom": 0.53, "unenhanced_sommerfeld_coefficient_mJ_per_K2_per_mol_of_atoms": 1.24, "density_g_per_cm3": 7.76, "volume_Å3_per_atom": 10.86, "magnetic_order": "none", "dimensions_of_bonding": 3, "is_polar": false, "nearest_neighbours_Å": {"Ni–P": 2.24, "Ni–Al": 2.39}, "neighbours": {"Ni1": "2 P at 2.30 Å, 7 Ni (2 at 2.47, 1 at 2.49 and 4 at 2.53 Å) and 2 Al at 2.58 Å", "Ni2": "2 Al at 2.39 Å, 8 Ni (2 at 2.42, 2 at 2.47 and 4 at 2.50 Å) and 2 P at 2.57 Å [2 more P at 3.15 Å]", "Ni3": "3 P (2 at 2.24 and 1 at 2.42 Å), 8 Ni at 2.42 to 2.75 Å and 1 Al at 2.51 Å", "Al": "12 Ni (4 at 2.39, 4 at 2.51 and 4 at 2.58 Å) [cuboctahedron]", "P": "10 Ni at 2.24 to 2.57 Å"}, "shortest_distances_of_other_pairs_Å": {"Al–Al": 3.53}, "lowest_mixture_of_other_formulas": [{"formula": "Ni5AlP", "space_group": "P4/mmm", "share_of_atoms": 0.636, "formation_energy_eV_per_atom": -0.535, "structure_is_by_analogy": true}, {"formula": "Ni3P", "space_group": "I-4", "share_of_atoms": 0.364, "formation_energy_eV_per_atom": -0.438, "structure_is_from": "the Materials Project"}], "energy_above_that_mixture_meV_per_atom": 84}, "structure": {"cell": {"a": 3.534, "b": 6.26, "c": 10.803}, "sites": [["Ni", "4g", 0, 0.3008, 0], ["Ni", "4i", 0, 0, 0.1486], ["Ni", "8l", 0, 0.22, 0.3331], ["Al", "2b", 0, 0.5, 0.5], ["P", "4j", 0.5, 0, 0.3214]], "relaxed_in": "r²SCAN", "before_relaxation": {"source": "a calculated one from the Alexandria database", "space_group": "Immm", "cell": {"a": 3.577, "b": 6.332, "c": 10.883}, "sites": [["Ni", "4g", 0, 0.3026, 0], ["Ni", "4i", 0, 0, 0.1473], ["Ni", "8l", 0, 0.2186, 0.3334], ["Al", "2b", 0, 0.5, 0.5], ["P", "4j", 0.5, 0, 0.3195]]}}, "notes_on_the_results": {"notes": ["Through its 2 P, Ni1 shares an edge with 1 Ni, and corners with 16 Ni (Ni–P–Ni 68 to 166°). Through its 2 P, Ni2 shares edges with 2 Ni, and corners with 14 Ni (Ni–P–Ni 60 to 128°). Through its 3 P, Ni3 shares edges with 4 Ni, and corners with 19 Ni (Ni–P–Ni 60 to 174°). That count leaves out Al.", "No lower state came from starting with parallel or opposed spins."]}, "run_times": {"relaxation_and_ground_state": ["The learned potential PET-OMat, first guess at the structure, which DFT may not use (11 atoms): 7 s on 4 vCPUs (Intel Xeon).", "r²SCAN single point, 9 runs (11 atoms): from 6 s (300 k-points, light settings) to 13 s (768 k-points) on 4 vCPUs (AMD EPYC), summing to 87 s.", "r²SCAN single point, 3 runs (11 atoms, 300 k-points, spin-polarised, light settings): 7 to 15 s each on 16 vCPUs, summing to 34 s.", "r²SCAN relaxation (11 atoms, 324 k-points, 6 steps): 7 s on 16 vCPUs (Intel Xeon).", "r²SCAN single point with band energies (11 atoms, 432 k-points, bands at 307 k-points): 8 s on 16 vCPUs (AMD EPYC).", "Together these used 19 vCPU-minutes."]}}